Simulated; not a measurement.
{"formula": "KNaYCl5", "space_group": "C2/c", "property": "relaxed structure and formation energy", "method": {"name": "r²SCAN+rVV10", "program": "dft"}, "notes": ["The hull is built from a list of measured and predicted phases of these elements, in the same method. Most of those were relaxed by a learned potential and then loosely by DFT, which in a few left the potential's cell as it was.", "In our tests the cohesive energies of 22 transition metals missed by 0.4 eV per atom on average, and a compound carries its elements' errors in proportion.", "A label such as Cl1 counts that element's sites, in the structure's order.", "The formation energy is relative to bcc K, bcc Na, hcp Y (ferromagnetic in r²SCAN+rVV10, unlike the real metal; the moments lower that metal by about 40 meV per Y atom) and Cl₂ molecules.", "Our list of phases has no other structure of this formula, so none was compared.", "The gap of a halide in r²SCAN+rVV10 is typically 25 to 35% too narrow, by our tests."], "values": {"formation_energy_eV_per_atom": -2.433, "energy_above_hull_meV_per_atom": 66, "cohesive_energy_eV_per_atom": 4.05, "band_gap_eV": 5.31, "gap_is_direct": true, "least_direct_gap_eV": 5.31, "density_g_per_cm3": 2.3, "volume_Å3_per_atom": 29.69, "magnetic_order": "none", "dimensions_of_bonding": 3, "is_polar": false, "nearest_neighbours_Å": {"Na–Cl": 2.6, "Y–Cl": 2.61, "K–Cl": 3.05}, "neighbours": {"K": "7 Cl at 3.05 to 3.58 Å [2 more Cl at 4.01 Å]", "Na": "4 Cl (2 at 2.60 and 2 at 2.65 Å) [NaCl₄, with angles of 94, 101, 116 and 122°]", "Y": "6 Cl (2 at 2.61, 2 at 2.64 and 2 at 2.67 Å) [YCl₆ octahedron, angles 83 to 97°]", "Cl1": "2 Y at 2.67 Å (128° apart) and 1 K at 3.33 Å", "Cl2": "1 Na at 2.60 Å, 1 Y at 2.61 Å and 1 K at 3.05 Å", "Cl3": "1 Y at 2.64 Å, 1 Na at 2.65 Å and 2 K at 3.37 and 3.58 Å"}, "shortest_distances_of_other_pairs_Å": {"K–Na": 3.93}, "lowest_mixture_of_other_formulas": [{"formula": "K2YCl5", "space_group": "Pnma", "share_of_atoms": 0.5, "formation_energy_eV_per_atom": -2.572, "structure_is_from": "the Materials Project"}, {"formula": "NaYCl4", "space_group": "P-1", "share_of_atoms": 0.375, "formation_energy_eV_per_atom": -2.521, "structure_is_from": "the Materials Project"}, {"formula": "NaCl", "space_group": "Fm-3m", "share_of_atoms": 0.125, "formation_energy_eV_per_atom": -2.147, "structure_is_from": "the Materials Project"}], "energy_above_that_mixture_meV_per_atom": 66}, "structure": {"cell": {"a": 8.28, "b": 12.473, "c": 9.584, "beta": 106.32}, "sites": [["K", "4e", 0, 0.3614, 0.25], ["Na", "4e", 0, 0.6762, 0.25], ["Y", "4a", 0, 0, 0], ["Cl", "4e", 0, 0.0945, 0.25], ["Cl", "8f", 0.1274, 0.1823, 0.6121], ["Cl", "8f", 0.1882, 0.4368, 0.9705]], "relaxed_in": "r²SCAN+rVV10", "before_relaxation": {"source": "a calculated one from the Alexandria database", "space_group": "C2/c", "cell": {"a": 8.657, "b": 12.854, "c": 10.085, "beta": 110.59}, "sites": [["K", "4e", 0, 0.3481, 0.25], ["Na", "4e", 0, 0.6861, 0.25], ["Y", "4a", 0, 0, 0], ["Cl", "4e", 0, 0.077, 0.25], ["Cl", "8f", 0.113, 0.1857, 0.5993], ["Cl", "8f", 0.1896, 0.4457, 0.9444]]}}, "notes_on_the_results": {"notes": ["DFT reaches this structure both by itself and after a learned potential has taken the relaxation's first steps. No distortion of lower symmetry was looked for, except any that an order of spins or orbitals brings, so the crystal may be unstable against one.", "Through its 4 Cl, Na shares corners with 4 Y. Through its 6 Cl, Y shares corners with 4 Na and 2 Y (Y–Cl–Y 128°). That count leaves out K.", "No moments survive from a start with parallel spins.", "The band gap is direct, at Γ."], "on_the_method": {"known_error": "On compounds with a large volume per atom in our tests, it missed measured formation enthalpies by 0.06 eV per atom and volumes by 1.7% on average. Its competing phases and elements may have used any of our builds. Put on one zero, their energies agreed within 0.13 meV per atom in nine of ten, but about one magnetic run in fifty ended in another state."}}, "run_times": {"relaxation_and_ground_state": ["The learned potential PET-MAD, first guess at the structure, which DFT may not use (16 atoms): 15 s on 4 vCPUs (AMD EPYC).", "r²SCAN+rVV10 single point, 3 runs (16 atoms): from 8 s (96 k-points) to 12 s (3×3×3 k-mesh, spin-polarised) on 16 vCPUs, summing to 29 s.", "r²SCAN+rVV10 relaxation, 3 runs (16 atoms): from 8 s (16 k-points, 5 steps) to 11 s (3×3×3 k-mesh, 6 steps) on 16 vCPUs (Intel Xeon), summing to 29 s.", "r²SCAN+rVV10 single point with band energies (16 atoms, 3×3×3 k-mesh, bands at 55 k-points): 18 s on 16 vCPUs (Intel Xeon).", "r²SCAN+rVV10 single point with band energies (16 atoms, 3×3×3 k-mesh, bands at 5 k-points): 17 s on 4 vCPUs (Intel Xeon).", "Together these used 22 vCPU-minutes."]}}